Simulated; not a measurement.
{"step": "BHCl* → BCl* + H*", "face": "Ni(111)", "about": "Part of a network of reactions for the thermal atomic layer deposition of Ni on itself. The slab was cut from the crystal at rev-vdW-DF2's lattice (a = 3.497 Å), and is 6.1 Å thick, with its lowest 50% of atoms held. It's a magnet in rev-vdW-DF2, with up to 0.7 μB on an atom, and the learned potentials that proposed its structures take no spin. In rev-vdW-DF2's tests of this slab with Cl, CO and an adatom, a finer k-mesh than the energies' moved an energy of adsorption by up to 0.01 eV (0.8%), a wider cell (where the site was the same) by 0.007 eV (0.4%), and more held layers by 0.01 eV (0.6%), where the percentages are of those energies' mean size. r²SCAN+rVV10 makes the clean slab a stronger magnet than rev-vdW-DF2 does (0.81 μB an atom against 0.65), and can stand apart on it: counted from CH₄ and H₂, it puts a C atom 0.48 eV higher, against at most 0.13 on the pure metals without spin.", "method": "Plane-wave PAW DFT in our DFT code. rev-vdW-DF2 made the structures and vibrations, from starts that learned potentials proposed, and r²SCAN+rVV10, optB88-vdW and RPBE are single points on those structures. optB88-vdW is close kin to rev-vdW-DF2, so their agreement shows little, and RPBE has no dispersion, so it binds large fragments too weakly. A star marks what is adsorbed. Each fragment is alone in its cell on a clean face, where a film that grows is crowded and rough. Energies are electronic, with no zero-point energy unless they say so. The slab is Ni64, with its lowest 32 atoms held, in a cell of 0.85 nm² by 22.5 Å, with a dipole correction. Its k-mesh is 2×2 shifted for structures and 3×3 shifted for energies, which are extrapolated from a Gaussian smearing of 0.2 eV. Each energy had a search for lower electronic states. rev-vdW-DF2's also tested for a magnet, and the other methods have spin only where it found one. Wavenumbers are with the slab held still, so by the reduced mass the stretch of a bond to one of its atoms is too low, by up to about half where that atom is much the lighter. Reactants and products are each at their lowest found, and apart, from runs that aren't among those timed here. Atoms count as bonded within 1.22 times the sum of their covalent radii plus 0.1 Å, and hollows of different stacking aren't told apart.", "search": "The learned potential PET-MAD began 18 scans and 40 guesses with the bonds half made, and refined the lowest, which it also tried at 24 other places. Another learned potential climbed from 32 copies of the lowest tops. DFT tried 3 of the lowest paths, and a lower one may exist. Moves between sites and conformers are taken to be faster than the step. One calculator jumped between all these structures, which is the likely cause of any warning on its trajectory's energy.", "known_errors": ["Against 15 barriers of small molecules on Ru, Rh, Ir and NiAl, derived from measurements (three are those of functionals that match molecular beams, one of them RPBE), the mean absolute error was 0.41 eV (46% of the mean size) in rev-vdW-DF2, 0.50 (55%) in r²SCAN+rVV10, 0.35 (39%) in optB88-vdW and 0.16 (18%) in RPBE. On average rev-vdW-DF2 put the 7 from the gas 0.56 eV (77%) too low, the 5 splittings on the surface 0.29 eV (31%) too low and the 3 recombinations 0.28 eV (22%) too high. In rev-vdW-DF2, 29 differences between them of over 0.2 eV (0.87 on average) were 58% off, and 86% had the right sign. So rev-vdW-DF2 missed our pass mark (0.2 eV and 25%, with differences under 50% off and 85% right in sign). RPBE met it. Trends between faces are barely tested. No measured case had a halogen, a precursor or a large ligand, or was on Mo or a silicide.", "A random 162 steps were searched again on PET-MAD alone, about three times as hard and from another seed. In rev-vdW-DF2 its top was over 0.1 eV lower (about 14% of a typical barrier) in 24, and that much higher in 11. Only 10 of the lower ones were converged saddles that lead to the products, and those were at most 0.5 eV lower.", "As a test of the program alone, VASP made r²SCAN+rVV10 single points on the same structures for 1099 steps of smaller fragments without spin. Its barriers differed from our DFT code's by a mean 0.004 eV (0.6% of their mean size), and by at most 0.03."], "outcome": "The top is a saddle that was converged on DFT's forces, with a negative curvature along its mode. DFT relaxations from its two sides gave the structures before and after it. Those could stop at 0.05 eV/Å, so either may be a shelf and no true minimum.", "top_above_the_reactants_eV": {"rev-vdW-DF2": 0.06, "r²SCAN+rVV10": 0.07, "optB88-vdW": 0.07, "RPBE": 0.07, "range": "0.01 eV, of values near zero (0.01 eV without RPBE)"}, "reaction_energy_eV": {"rev-vdW-DF2": -0.41, "r²SCAN+rVV10": -0.35, "optB88-vdW": -0.4, "RPBE": -0.37, "range": "0.06 eV, 16% of their mean size (0.06 eV without RPBE)", "signs": "agree"}, "rates": {"about": "By transition-state theory, at kT/h over the highest in free energy of the top and the two sides, with no tunnelling, diffusion or count of equivalent paths. Where two fragments meet, a constant is per site, and is to be multiplied by both coverages. The adsorbate's atoms vibrate harmonically on a rigid slab, with imaginary modes and those under 50 cm⁻¹ raised to that, which understates the entropy of what is loosely bound.", "°C": [200, 300, 400], "forward": "In every method its free energy only falls, so it's at the theory's ceiling of kT/h, about 1e13 per s.", "backward": {"rev-vdW-DF2_zero_point_change_to_the_top_eV": -0.04, "rev-vdW-DF2_prefactor_over_the_top_at_300_°C_per_s": "2.2e+13", "log10_rate_constant_per_s": {"rev-vdW-DF2": [8.5, 9.4, 10.1], "r²SCAN+rVV10": [9.2, 10.0, 10.5], "optB88-vdW": [8.6, 9.5, 10.1], "RPBE": [8.9, 9.8, 10.4], "range": [0.7, 0.6, 0.4], "range_without_RPBE": [0.7, 0.6, 0.4]}}}, "in_rev-vdW-DF2": {"apart": {"BHCl*": "B to 3 Ni; H to 1 Ni", "BCl*": "B to 3 Ni", "H*": "H to 3 Ni"}, "along_the_path": {"before": {"eV_against_the_top_on_the_structures_mesh": -0.05, "parting_B1–H2_Å": 1.4, "bonded": "B to 3 Ni; H to 1 Ni"}, "top": {"eV_against_the_top_on_the_structures_mesh": 0.0, "parting_B1–H2_Å": 1.75, "bonded": "B to 3 Ni; H to 1 Ni"}, "after": {"eV_against_the_top_on_the_structures_mesh": -0.5, "parting_B1–H2_Å": 2.94, "bonded": "B to 3 Ni; H to 3 Ni"}}, "at_the_top": {"bonds_to_the_slab_Å": {"B1–Ni(s)": [1.92, 2.01, 2.01], "H2–Ni(s)": [1.48]}, "own_bonds_Å": {"B1–Cl3": 1.75}, "bader_charge_e": -0.04, "bader_charges_e": {"B1": 0.73, "H2": -0.11, "Cl3": -0.67}, "work_function_eV": {"clean": 5.33, "with_it": 5.34}, "d_band_centre_of_the_bonded_atoms_when_clean_eV": -1.46, "moment_of_the_cell_μB": {"clean": 41.45, "with_it": 40.15}, "largest_move_of_a_slab_atom_Å": 0.07, "wavenumbers_cm-1": "507i 60 96 148 261 283 378 908 1930", "structure_Å": "B1 0.00 0.00 1.40; H2 -1.51 -0.88 1.49; Cl3 0.33 0.18 3.11; Ni(s) 0.09 1.48 0.05; Ni(s) 1.33 -0.67 0.05; Ni(s) -1.18 -0.68 0.06"}}, "run_times": ["a search for a fragment's poses with the learned potential PET-MAD (67 atoms): 191 s on 16 vCPUs (Intel Xeon).", "a search for a step's saddles with the learned potential PET-MAD (67 atoms): 421 s on 16 vCPUs (AMD EPYC).", "rev-vdW-DF2 search for a saddle and its ends in our DFT code, with the learned potential PET-MAD choosing the steps, 2 runs (67 atoms): 851 to 2,422 s each on 16 vCPUs (Intel Xeon).", "rev-vdW-DF2 relaxation of a slab in our DFT code (64 atoms): 78 s on 16 vCPUs (AMD EPYC).", "rev-vdW-DF2 single point on a slab in our DFT code, with a search for lower electronic states, 3 runs (64 to 67 atoms): 145 to 358 s each on 16 vCPUs (AMD EPYC, Intel Xeon).", "r²SCAN+rVV10 single point on a slab in our DFT code, with a search for lower electronic states, 2 runs (64 to 67 atoms): 550 to 1,038 s each on 16 vCPUs (Intel Xeon).", "optB88-vdW single point on a slab in our DFT code, with a search for lower electronic states, 2 runs (64 to 67 atoms): 158 to 263 s each on 16 vCPUs (AMD EPYC, Intel Xeon).", "RPBE single point on a slab in our DFT code, with a search for lower electronic states, 2 runs (64 to 67 atoms): 316 to 455 s each on 16 vCPUs (Intel Xeon).", "searches for saddles and their ends with a learned potential, and not DFT (67 atoms): 12 s on one shared H100.", "rev-vdW-DF2 force constants of an adsorbate by finite differences in our DFT code (67 atoms): 666 s on 16 vCPUs (AMD EPYC)."]}